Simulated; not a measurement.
{"material": "amorphous SiO₂/largely crystalline HfO₂ with an oxide layer of 75% Sn and 25% Mg", "family": "dipole layers between amorphous silica and largely crystalline hafnia", "design": {"dopant": "Sn", "codopant": "Mg", "share": 25}, "added_cations_1e14_per_cm2": {"Mg": 1.81, "Sn": 5.44}, "method": "Learned potentials made this structure. NEP89 quenched the two films, and PET-MAD relaxed them, and then, with every mass set to 25 u, melted the middle of the stack at 5000 K, held it at 3200 K for 4.5 ps, cooled it to 1400 K in 9 ps and then to 100 K, and relaxed it. r²SCAN at 500 eV (PAW, Γ point, dipole correction) then relaxed it for up to 12 steps, towards 0.12 eV/Å. Atoms tagged 0 stayed where the potentials put them, and those tagged 2 moved as one body. The undoped stacks' and crystalline oxides' values were calculated beforehand in the DFT code, with the same PAW files. A threshold shift is the vacuum step of a blank, which is the same stack with a layer of HfO₂, less this stack's.", "check_against_measurements": "This method missed its check: for six elements, differences between mean shifts were 0.32 V off, where 0.25 was allowed and predicting no change gives 0.44. That supports a large change's direction, and not its size. The other quantities are unchecked. No measured shift was compared for Sn.", "limits": "There is no silicon channel, gate metal or fixed charge, and the layer was put at the interface by hand. The potentials have no explicit long-range electrostatics. PET-MAD's energies favour large dipoles more than r²SCAN's do, so it probably exaggerates differences between layers. The slab's free faces can set its gap. The melt's height is fixed by an assumed volume for each oxide, which the added thickness mostly repeats.", "note": "This is one small glass. Its step scatters from glass to glass by 0.6 to 1.2 V, depending on the layer, so only the mean of many is a prediction. A state's shares are as the DFT code divides it among the atoms, and another division would give other shares.", "zero_of_the_shifts": "The blank only adds HfO₂ to HfO₂, which should shift nothing, yet its vacuum step lies 0.26 ± 0.05 V from that of the stack with no layer, for an unknown cause. So the zero of these shifts is unsure by about that much, and those from the blank were mostly more negative than the measured ones. This layer's mean shift is negative from the blank and positive from the stack with no layer, so the calculation doesn't show which way it moves a threshold.", "threshold_shift_of_all_cells_V": {"mean": -0.098, "standard_error": 0.077, "cells": 116, "mean_from_the_stack_with_no_layer": 0.179}, "r2SCAN": {"vacuum_step_hafnia_less_silica_eV": -0.98, "slab_gap_eV": 2.301, "highest_filled_state_shares": {"Si": 0.0, "O": 0.95, "Hf": 0.04, "Sn": 0.01, "Mg": 0.0}, "lowest_empty_state_shares": {"Si": 0.04, "O": 0.57, "Hf": 0.01, "Sn": 0.36, "Mg": 0.01}, "threshold_shift_V": 0.128, "largest_force_left_eV_per_angstrom": 0.472, "dopants": {"Mg": {"effective_coordination_number": 4.43, "oxygen_bond_angstrom": 2.048, "share_of_its_oxygens_on_Si": 0.25, "share_of_its_oxygens_on_Hf": 0.62}, "Sn": {"effective_coordination_number": 4.58, "oxygen_bond_angstrom": 2.022, "share_of_its_oxygens_on_Si": 0.32, "share_of_its_oxygens_on_Hf": 0.5}}, "Si_O_Si_bridges": 43, "oxygens_on_one_Si": 10, "O_O_bonds": 0}, "structure_from_the_learned_potentials": {"cell_angstrom": [10.5, 10.5, 29.0], "elements": "Si O Si O O O O O O Si O O O O Si Si O Si O Si O O O O Si O Si Si O O Si O O Si Si Si O O O Si O Si O O O Si Si Si Si O O O O O O O O O O O Si Si O O Si O O Si O O O O O O O Hf Hf O O Hf O O O Hf O O Hf O Hf O O Hf O Hf O O Hf Hf O O Hf O O Hf O O O O Hf Hf Hf O O O O O Hf O Hf O O O O O O O O Hf Hf O O O Hf Hf Hf O O O O O O Hf Hf O Sn O O Mg O Sn Sn O O O Sn Sn Mg O O O O O O O O Sn", "tags": "0001010000110101000111100111100111110110010100100001100100011101111000111121211111212121212121111122121121212222111221222221121112212212122212221111111111111111111111", "positions_angstrom": [[9.522, 5.212, 6.447], [1.116, 10.161, 7.658], [8.882, 2.516, 6.44], [2.39, 10.445, 14.202], [2.77, 6.05, 5.615], [8.621, 2.795, 12.659], [8.828, 3.955, 5.663], [6.67, 3.954, 9.013], [2.35, 8.626, 5.733], [1.227, 9.735, 6.068], [0.202, 1.197, 13.223], [8.84, 5.316, 12.651], [7.623, 1.512, 6.173], [1.353, 2.017, 15.584], [9.323, 7.994, 6.387], [3.407, 4.41, 9.154], [2.025, 3.406, 5.352], [4.542, 7.228, 8.898], [2.175, 1.933, 7.403], [2.974, 0.412, 11.116], [8.878, 0.911, 10.965], [0.713, 1.874, 9.499], [2.256, 1.864, 11.488], [5.944, 7.46, 8.079], [6.15, 8.318, 6.699], [4.326, 0.593, 11.974], [8.344, 6.533, 13.603], [10.135, 7.952, 9.484], [2.908, 0.41, 9.48], [8.635, 5.38, 7.815], [1.447, 2.0, 5.946], [8.89, 7.199, 10.266], [6.047, 2.438, 11.066], [7.582, 7.797, 11.092], [9.249, 4.019, 11.809], [1.299, 2.894, 10.65], [1.71, 0.561, 5.225], [4.23, 3.066, 9.411], [7.946, 7.803, 12.666], [3.375, 7.465, 6.183], [9.518, 6.581, 5.605], [9.137, 1.247, 12.58], [7.717, 8.217, 6.279], [4.298, 5.721, 9.521], [3.365, 7.484, 7.808], [2.111, 4.739, 6.328], [1.623, 1.353, 14.121], [8.258, 4.146, 8.79], [6.875, 0.624, 7.34], [3.033, 4.495, 7.624], [9.944, 7.774, 7.893], [7.382, 9.291, 10.468], [0.315, 3.601, 11.704], [5.924, 9.937, 6.792], [8.842, 2.826, 8.038], [9.959, 9.526, 9.787], [4.935, 7.755, 5.728], [0.576, 4.932, 6.827], [10.242, 9.147, 5.699], [1.143, 7.575, 9.997], [8.527, 10.276, 9.826], [5.788, 2.68, 9.486], [5.98, 1.523, 8.332], [6.164, 6.955, 11.066], [2.479, 8.041, 10.833], [8.857, 4.248, 10.269], [7.054, 6.11, 14.54], [1.67, 0.915, 8.555], [10.326, 1.927, 6.068], [8.086, 10.448, 8.185], [2.088, 4.182, 10.056], [2.234, 9.508, 11.506], [8.258, 0.556, 16.297], [8.814, 6.137, 16.815], [1.442, 4.651, 23.77], [2.67, 3.537, 15.816], [8.448, 6.096, 22.24], [1.481, 6.319, 20.166], [5.271, 10.371, 15.58], [10.259, 7.809, 19.573], [10.247, 1.228, 18.169], [1.441, 1.066, 20.119], [6.691, 2.26, 21.764], [10.129, 2.571, 19.679], [1.436, 2.208, 23.708], [8.326, 3.548, 19.92], [3.191, 3.503, 23.347], [1.67, 8.822, 19.589], [6.692, 3.51, 23.351], [1.497, 3.559, 19.948], [4.946, 9.902, 23.767], [3.211, 2.252, 19.644], [10.189, 7.503, 21.75], [3.318, 7.545, 19.647], [8.418, 8.838, 19.684], [0.429, 6.717, 18.029], [8.449, 10.408, 18.197], [6.681, 7.71, 19.515], [6.696, 10.23, 21.954], [8.448, 9.908, 23.765], [6.59, 2.349, 19.613], [3.196, 4.974, 21.955], [1.397, 4.993, 16.13], [8.29, 4.969, 18.376], [10.192, 10.229, 21.943], [4.819, 3.595, 19.598], [3.19, 2.253, 21.759], [3.271, 6.098, 18.227], [4.946, 0.845, 22.245], [10.196, 8.757, 23.333], [1.443, 0.842, 22.232], [10.184, 2.257, 21.753], [3.187, 0.707, 18.128], [2.904, 3.464, 17.82], [8.482, 6.34, 19.903], [8.444, 2.215, 23.716], [4.946, 6.092, 22.244], [2.824, 6.88, 11.916], [3.197, 8.755, 23.337], [6.706, 7.508, 21.758], [3.199, 7.502, 21.754], [3.198, 10.226, 21.946], [4.94, 4.654, 23.775], [4.57, 4.416, 16.047], [5.019, 6.39, 20.145], [1.445, 7.46, 23.703], [4.888, 1.179, 20.208], [0.261, 6.674, 16.001], [1.493, 4.994, 18.535], [8.455, 7.464, 23.715], [6.695, 4.981, 21.961], [6.433, 6.27, 17.989], [8.443, 0.849, 22.238], [1.445, 6.088, 22.236], [4.926, 4.852, 18.045], [4.938, 2.21, 23.721], [8.387, 1.066, 19.984], [4.951, 7.461, 23.713], [8.445, 4.658, 23.772], [10.194, 4.975, 21.951], [4.914, 8.847, 19.368], [6.701, 8.758, 23.343], [10.191, 3.504, 23.343], [1.446, 9.902, 23.758], [1.325, 10.436, 18.409], [8.098, 0.354, 13.43], [2.946, 2.55, 13.858], [5.939, 4.454, 14.632], [3.939, 8.219, 10.057], [4.707, 6.577, 12.426], [6.917, 0.807, 14.94], [10.148, 4.111, 18.254], [5.996, 2.46, 14.201], [6.911, 8.809, 17.589], [4.722, 2.477, 12.605], [3.276, 8.87, 15.013], [7.227, 7.167, 16.357], [4.61, 7.755, 14.028], [10.225, 9.226, 17.97], [1.614, 7.879, 15.354], [3.636, 8.781, 16.973], [4.868, 4.628, 12.929], [6.735, 3.71, 17.925], [9.572, 7.022, 14.476], [6.45, 0.863, 18.208], [5.053, 10.026, 17.642]]}, "structure_after_r2SCAN": {"cell_angstrom": [10.5, 10.5, 29.0], "elements": "Si O Si O O O O O O Si O O O O Si Si O Si O Si O O O O Si O Si Si O O Si O O Si Si Si O O O Si O Si O O O Si Si Si Si O O O O O O O O O O O Si Si O O Si O O Si O O O O O O O Hf Hf O O Hf O O O Hf O O Hf O Hf O O Hf O Hf O O Hf Hf O O Hf O O Hf O O O O Hf Hf Hf O O O O O Hf O Hf O O O O O O O O Hf Hf O O O Hf Hf Hf O O O O O O Hf Hf O Sn O O Mg O Sn Sn O O O Sn Sn Mg O O O O O O O O Sn", "tags": "0001010000110101000111100111100111110110010100100001100100011101111000111121211111212121212121111122121121212222111221222221121112212212122212221111111111111111111111", "positions_angstrom": [[9.522, 5.212, 6.447], [1.116, 10.161, 7.658], [8.882, 2.516, 6.44], [2.206, 10.078, 14.073], [2.77, 6.05, 5.615], [8.663, 2.799, 12.607], [8.828, 3.955, 5.663], [6.67, 3.954, 9.013], [2.35, 8.626, 5.733], [1.227, 9.735, 6.068], [0.175, 1.047, 13.028], [9.154, 5.368, 12.71], [7.623, 1.512, 6.173], [1.308, 1.7, 15.456], [9.323, 7.994, 6.387], [3.413, 4.402, 9.145], [2.025, 3.406, 5.352], [4.542, 7.228, 8.898], [2.175, 1.933, 7.403], [3.0, 0.279, 11.0], [8.838, 0.968, 10.82], [0.728, 1.842, 9.516], [2.424, 1.828, 11.349], [5.944, 7.46, 8.079], [6.15, 8.318, 6.699], [4.358, 0.352, 11.844], [8.252, 6.514, 13.455], [10.117, 7.912, 9.479], [2.942, 0.341, 9.379], [8.635, 5.38, 7.815], [1.447, 2.0, 5.946], [8.846, 7.135, 10.168], [6.048, 2.32, 11.017], [7.526, 7.748, 10.945], [9.353, 4.033, 11.812], [1.366, 2.858, 10.635], [1.71, 0.561, 5.225], [4.25, 3.073, 9.398], [7.93, 7.766, 12.498], [3.375, 7.465, 6.183], [9.518, 6.581, 5.605], [9.1, 1.216, 12.445], [7.717, 8.217, 6.279], [4.284, 5.719, 9.521], [3.365, 7.484, 7.808], [2.111, 4.739, 6.328], [1.543, 1.039, 14.01], [8.258, 4.146, 8.79], [6.875, 0.624, 7.34], [3.033, 4.495, 7.624], [9.944, 7.774, 7.893], [7.34, 9.259, 10.38], [0.394, 3.531, 11.712], [5.924, 9.937, 6.792], [8.842, 2.826, 8.038], [9.93, 9.476, 9.829], [4.935, 7.755, 5.728], [0.576, 4.932, 6.827], [10.242, 9.147, 5.699], [1.113, 7.486, 9.966], [8.508, 10.25, 9.791], [5.801, 2.664, 9.471], [5.98, 1.523, 8.332], [6.133, 6.876, 10.923], [2.452, 7.962, 10.789], [8.882, 4.27, 10.283], [6.872, 5.879, 14.07], [1.67, 0.915, 8.555], [10.326, 1.927, 6.068], [8.086, 10.448, 8.185], [2.095, 4.17, 10.037], [2.144, 9.448, 11.395], [8.25, 0.284, 15.963], [8.723, 5.173, 16.15], [1.4, 4.17, 23.34], [2.668, 3.243, 15.519], [8.406, 5.615, 21.81], [1.398, 5.891, 19.732], [5.198, 10.043, 15.295], [10.2, 7.378, 19.195], [10.22, 0.748, 17.765], [1.406, 0.589, 19.692], [6.648, 1.779, 21.334], [10.098, 2.084, 19.267], [1.394, 1.726, 23.278], [8.279, 3.058, 19.507], [3.149, 3.022, 22.917], [1.624, 8.369, 19.146], [6.65, 3.029, 22.921], [1.457, 3.106, 19.571], [4.903, 9.42, 23.337], [3.169, 1.817, 19.24], [10.147, 7.022, 21.32], [3.261, 7.116, 19.215], [8.398, 8.391, 19.318], [0.186, 6.23, 17.616], [8.421, 9.962, 17.801], [6.684, 7.26, 19.097], [6.653, 9.749, 21.524], [8.406, 9.427, 23.335], [6.53, 1.893, 19.203], [3.153, 4.493, 21.525], [1.311, 4.607, 15.797], [8.242, 4.447, 17.974], [10.15, 9.748, 21.513], [4.78, 3.143, 19.258], [3.148, 1.772, 21.329], [3.174, 5.694, 17.824], [4.904, 0.363, 21.815], [10.153, 8.276, 22.903], [1.401, 0.36, 21.802], [10.142, 1.776, 21.323], [3.149, 0.301, 17.719], [2.887, 3.078, 17.501], [8.451, 5.881, 19.469], [8.402, 1.734, 23.286], [4.904, 5.611, 21.814], [2.818, 6.784, 11.84], [3.155, 8.274, 22.907], [6.664, 7.027, 21.328], [3.157, 7.02, 21.324], [3.155, 9.745, 21.516], [4.897, 4.172, 23.345], [4.521, 4.152, 15.755], [4.983, 5.897, 19.665], [1.403, 6.979, 23.273], [4.836, 0.692, 19.773], [0.053, 6.209, 15.659], [1.409, 4.541, 18.158], [8.413, 6.983, 23.285], [6.652, 4.499, 21.531], [6.49, 5.841, 17.58], [8.401, 0.367, 21.808], [1.402, 5.606, 21.806], [4.898, 4.495, 17.774], [4.896, 1.729, 23.291], [8.355, 0.594, 19.569], [4.908, 6.98, 23.283], [8.402, 4.177, 23.342], [10.152, 4.493, 21.521], [4.886, 8.371, 18.944], [6.658, 8.277, 22.913], [10.149, 3.023, 22.913], [1.404, 9.42, 23.328], [1.298, 9.983, 17.958], [8.025, 0.277, 13.17], [2.915, 2.163, 13.717], [5.93, 4.174, 14.41], [3.922, 8.213, 10.044], [4.714, 6.334, 12.279], [6.825, 0.503, 14.711], [10.12, 3.608, 17.889], [5.927, 2.197, 14.033], [6.937, 8.373, 17.211], [4.647, 2.263, 12.457], [3.067, 8.422, 14.731], [7.377, 6.76, 15.98], [4.593, 7.525, 13.847], [10.184, 8.76, 17.548], [1.442, 7.36, 14.91], [3.457, 8.404, 16.676], [4.739, 4.382, 12.736], [6.64, 3.258, 17.553], [9.032, 7.219, 14.672], [6.412, 0.412, 17.812], [4.97, 9.618, 17.291]]}, "run_times": ["melt and quench of 2 cells with the learned potential PET-MAD, 64 runs (166 atoms): 2,126 to 6,181 s each on 4 vCPUs (AMD EPYC, Intel Xeon).", "r²SCAN relaxation, 127 runs (166 atoms): 137 to 1,280 s each on 16 vCPUs (AMD EPYC, Intel Xeon).", "HSE06 single point, 4 runs (166 atoms): 487 to 764 s each on 16 vCPUs (AMD EPYC, Intel Xeon)."]}